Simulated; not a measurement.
{"formula": "La2Ir2AsPO2", "space_group": "P4mm", "property": "electric field gradients and quadrupole couplings", "method": {"name": "r²SCAN", "program": "dft", "known_error": "These runs use's own PAW data, which differ from the ground state's."}, "notes": ["The gradients are for atoms at rest. Vzz is the tensor's principal value of largest size. A coupling is the size of eQVzz/h, for the isotope's tabulated quadrupole moment Q (Stone, IAEA, INDC(NDS)-0833, 2021). A site's number counts its element's sites in the structure's order.", "Spin–orbit coupling is left out, which can move the gradients at and beside Ir. In our tests it moved some heavy elements' by next to nothing, and Bi's in Bi₂Se₃ by over half."], "values": {"sites": {"La1": {"Vzz_1e21_V_per_m2": 1.34, "asymmetry": 0.0, "isotope": "139La", "quadrupole_coupling_size_MHz": 6.68, "highest_NQR_line_MHz": 1.43}, "La2": {"Vzz_1e21_V_per_m2": 5.06, "asymmetry": 0.0, "isotope": "139La", "quadrupole_coupling_size_MHz": 25.2, "highest_NQR_line_MHz": 5.4}, "Ir": {"Vzz_1e21_V_per_m2": -4.76, "asymmetry": 0.06, "Vzz_axis": "at right angles to c", "isotope": "191Ir", "quadrupole_coupling_size_MHz": 94.0, "highest_NQR_line_MHz": 47.0}, "As": {"Vzz_1e21_V_per_m2": -5.8, "asymmetry": 0.0, "isotope": "75As", "quadrupole_coupling_size_MHz": 43.6, "highest_NQR_line_MHz": 21.8}, "P": {"Vzz_1e21_V_per_m2": -4.35, "asymmetry": 0.0}, "O": {"Vzz_1e21_V_per_m2": 1.21, "asymmetry": 0.04, "isotope": "17O", "quadrupole_coupling_size_MHz": 0.747, "highest_NQR_line_MHz": 0.224}}}, "structure": {"cell": {"a": 4.038, "c": 8.722}, "sites": [["La", "1a", 0, 0, 0], ["La", "1b", 0.5, 0.5, 0.2844], ["Ir", "2c", 0.5, 0, 0.6574], ["As", "1a", 0, 0, 0.491], ["P", "1b", 0.5, 0.5, 0.7956], ["O", "2c", 0.5, 0, 0.1449]], "relaxed_in": "r²SCAN", "starting_structure": "a calculated one from the Open Quantum Materials Database"}, "ground_state": {"method": "r²SCAN", "program": "dft", "energy_above_hull_meV_per_atom": 0, "magnetic_order": "none"}, "notes_on_the_results": {"notes": ["Among the atoms of Ir, Vzz lies along 2 different directions.", "By Löwdin's projections in the DFT code, Ir's d orbitals hold 8.06 electrons, and dxy + dx²−y² − (dxz + dyz)/2 − dz² is +0.11, with z along the axis of Vzz. These counts move charge from anions to cations, so they compare only between sites with like neighbours, and to about 0.03 electron. A positive imbalance makes Vzz more positive, but uneven p orbitals, which aren't counted, often outweigh it.", "The gradient at Ir is less sure than the known error says.", "At La1, La2, As, P and O, a coarser mesh of k-points may change the gradient by up to a quarter, or by 0.04 × 10²¹ V/m² where it is small."]}, "run_times": {"this_property": ["r²SCAN single point with electric field gradients (8 atoms, 2,700 k-points): 2.2 min on 4 vCPUs (Intel Xeon).", "r²SCAN single point with electric field gradients on a coarser k-mesh as a check (8 atoms, 1,210 k-points): 61 s on 4 vCPUs (Intel Xeon).", "r²SCAN single point (8 atoms, 576 k-points): 33 s on 4 vCPUs (AMD EPYC).", "Together these used 15 vCPU-minutes."]}}